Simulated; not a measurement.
{"formula": "CaZnSn", "space_group": "P6_3mc", "property": "band gap", "method": {"name": "HSE06, without phonons or spin–orbit coupling, but for the values that name the coupling", "program": "dft", "known_error": "In our tests HSE06 closed several narrow gaps, of up to 0.3 eV, and an optical one of 0.75 eV. A zero can also be false where the real crystal has a lower symmetry."}, "values": {"band_gap_eV": 0.0, "band_gap_with_spin_orbit_eV": 0.0}, "structure": {"cell": {"a": 4.644, "c": 7.58}, "sites": [["Ca", "2a", 0, 0, 0], ["Zn", "2b", "1/3", "2/3", 0.1885], ["Sn", "2b", "1/3", "2/3", 0.7804]], "relaxed_in": "r²SCAN", "starting_structure": "a measured one from the Crystallography Open Database"}, "ground_state": {"method": "r²SCAN", "program": "dft", "energy_above_hull_meV_per_atom": 0, "band_gap_eV": 0.0, "band_gap_with_spin_orbit_eV": 0.0, "magnetic_order": "none"}, "notes_on_the_results": {"notes": ["The valence and conduction bands overlap, by at least 0.60 eV.", "When HSE06 is made self-consistent with spin–orbit coupling, any gap is still under 0.05 eV."]}, "run_times": {"this_property": ["HSE06 single point (6 atoms, 144 k-points): 16 s on 16 vCPUs (AMD EPYC).", "HSE06+SOC single point (6 atoms, 144 k-points): 1.7 min on 16 vCPUs (AMD EPYC).", "Together these used 31 vCPU-minutes."]}}